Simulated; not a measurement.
{"formula": "Cu2ZnGeS4", "space_group": "I-4", "property": "relaxed structure and ground state", "method": {"name": "revPBE+D3", "program": "dft", "in_general": "The crystal is relaxed with density functional theory in a plane-wave PAW code, using revPBE+D3, with spin. That is revPBE, a GGA functional, with the D3(BJ) correction for dispersion forces. DFT starts from a learned potential's guess (PET-MAD or PET-OMat) where that lies near the starting structure, and from the starting structure too where the guess goes far. A few collinear magnetic orders are tried wherever a moment survives, and the relaxation keeps the starting symmetry unless such an order lowers it. All this is at 0 K, for perfectly ordered crystals, without zero-point energy, spin–orbit coupling or a Hubbard U."}, "values": {"volume_Å3_per_atom": 18.05, "density_g_per_cm3": 4.52, "formation_energy_eV_per_atom": -0.44, "band_gap_eV": 0.79, "least_direct_gap_eV": 0.79, "magnetic_order": "none"}, "structure": {"cell": {"a": 5.258, "c": 10.449}, "sites": [["Cu", "2a", 0, 0, 0], ["Cu", "2c", 0, 0.5, 0.25], ["Zn", "2b", 0, 0, 0.5], ["Ge", "2d", 0, 0.5, 0.75], ["S", "8g", 0.2439, 0.2475, 0.8734]], "relaxed_in": "revPBE+D3", "starting_structure": "a calculated one from the Materials Cloud three-dimensional crystals database, as copied in the data set Massive Atomic Diversity", "before_relaxation": {"space_group": "I-4", "cell": {"a": 5.267, "c": 10.484}, "sites": [["Cu", "2a", 0, 0, 0], ["Cu", "2c", 0, 0.5, 0.25], ["Zn", "2b", 0, 0, 0.5], ["Ge", "2d", 0, 0.5, 0.75], ["S", "8g", 0.2442, 0.2461, 0.8736]]}}, "notes_on_the_results": {"notes": ["Relaxed Cu₂ZnGeS₄: space group I-4, 8 atoms in the primitive cell, 18.05 Å³ per atom, 4.52 g/cm³", "Neighbours: Cu1 has 4 S at 2.26 Å [CuS₄ tetrahedron]. Cu2 has 4 S at 2.27 Å [CuS₄ tetrahedron]. Zn has 4 S at 2.31 Å [ZnS₄ tetrahedron]. Ge has 4 S at 2.25 Å [GeS₄ tetrahedron]. S has 1 Ge at 2.25 Å, 2 Cu at 2.26 and 2.27 Å and 1 Zn at 2.31 Å. The shortest Cu–Cu distance is 3.71 Å, Cu–Zn 3.71 Å, Cu–Ge 3.71 Å and Zn–Ge 3.71 Å.", "Formation energy: −0.440 eV per atom, from fcc Cu (space group Fm-3m), hcp Zn (space group P6_3/mmc), Ge (space group Fd-3m) and orthorhombic S₈ (space group Fddd).", "Magnetism: no moments survive from a start with parallel spins.", "Band gap (revPBE+D3): 0.79 eV, direct, at Γ."]}, "run_times": {"this_calculation": ["revPBE+D3 single point, 3 runs (8 atoms): from 6 s (75 k-points, spin-polarised) to 8 s (256 k-points) on 4 vCPUs (AMD EPYC), summing to 21 s.", "revPBE+D3 relaxation (8 atoms, 128 k-points, 5 steps): 14 s on 4 vCPUs (Intel Xeon).", "revPBE+D3 single point with band energies, 2 runs (8 atoms, 144 k-points): 12 s (bands at 3 k-points) and 20 s (bands at 126 k-points) on 4 vCPUs (AMD EPYC).", "s-dftd3, D3 dispersion energies at several volumes (8 atoms): 2 s on 4 vCPUs (AMD EPYC).", "Together these used 4.6 vCPU-minutes."]}}